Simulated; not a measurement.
{"formula": "KCrP2Se7", "space_group": "C2", "property": "orbital make-up of the electronic states", "method": {"name": "r²SCAN+rVV10, with Löwdin's projections of the states", "program": "our DFT code", "known_error": "In our tests on 61 crystals, our DFT code and VASP agreed within 0.05 eV on a centre and 1 point on a share nine times in ten, but another choice of orbitals often changes a share by 10 to 60% of itself, and typically moves a centre by 0.1 eV, or by 0.3 for an early metal's d and 0.7 for a metal's p."}, "notes": ["Our DFT code projects the states on free atoms' orbitals, made orthogonal by Löwdin's method, and our own script averages over energy, so counts and shares are approximate.", "A shell's centre is the mean energy of the middle 80% of its filled states, over all its element's atoms, and its marks are the means around their 10% and 90% points. Its count includes its share of the bonds, so a formally empty shell has one too.", "Energies are from the valence-band top, and states are counted down to −17 eV. A shell may have gaps between its marks, so its centre is a mean and needn't be a level. Weight in a distant band can pull a mark far out, and the centre too.", "The shares of the highest filled and the lowest empty state are means over any states that are degenerate with them. Those within 0.3 eV can differ, since a flatter band nearby can outweigh that state.", "The rest of the states lies in shells that aren't named, such as most elements' outer s, or in no orbital, as between the atoms. Most metals' empty p shells aren't projected on, so their neighbours' counts and shares take in part of that weight.", "These states are calculated without spin–orbit coupling, which would split Se 4p.", "The remaining notes are on the crystal's structure and ground state.", "Without a U, the gap in r²SCAN+rVV10 of a compound with moments on an open d shell can be several times too narrow.", "r²SCAN+rVV10 can choose the wrong magnetic order, or give one to a crystal that really has none."], "structure": {"cell": {"a": 9.055, "b": 10.125, "c": 6.545, "beta": 98.3}, "sites": [["K", "2a", 0, 0, 0], ["Cr", "2b", 0, 0.4137, 0.5], ["P", "4c", 0.2036, 0.7602, 0.578], ["Se", "2b", 0, 0.8964, 0.5], ["Se", "4c", 0.15, 0.5817, 0.7377], ["Se", "4c", 0.1554, 0.3909, 0.2107], ["Se", "4c", 0.1786, 0.2428, 0.6895]], "relaxed_in": "r²SCAN+rVV10", "starting_structure": "a calculated one from the Open Quantum Materials Database"}, "values": {"filled_shells": {"K 3p": {"electrons_per_atom": 6.0, "centre_eV": -13.72, "lower_mark_eV": -13.8, "upper_mark_eV": -13.6}, "Cr 3d": {"electrons_per_atom": 4.7, "centre_eV": -1.82, "lower_mark_eV": -4.2, "upper_mark_eV": -0.5}, "P 3p": {"electrons_per_atom": 3.0, "centre_eV": null, "lower_mark_eV": null, "upper_mark_eV": -3.4}, "Se 4p": {"electrons_per_atom": 4.5, "centre_eV": -2.44, "lower_mark_eV": -5.9, "upper_mark_eV": -0.5}}, "shares_within_0.3_eV_of_the_valence_band_top_percent": {"Se 4p": 83, "Cr 3d": 13, "P 3p": 1, "the rest": 3}, "shares_within_0.3_eV_of_the_conduction_band_bottom_percent": {"Se 4p": 43, "Cr 3d": 34, "P 3p": 5, "the rest": 17}, "shares_of_the_highest_filled_state_percent": {"Se 4p": 87, "Cr 3d": 10, "the rest": 3}, "shares_of_the_lowest_empty_state_percent": {"Se 4p": 45, "Cr 3d": 20, "P 3p": 2, "the rest": 34}}, "ground_state": {"method": "r²SCAN+rVV10", "program": "our DFT code", "energy_above_hull_meV_per_atom": 5, "magnetic_order": "antiferromagnetic"}, "notes_on_the_results": {"notes": ["Part of P 3p lies far down, among the s bands, which pull its lower mark down to −13.2 eV, and can pull its centre too, which comes out at −6.69 eV, so neither is given as a value.", "The highest energy at which K 3p holds most of the states is −13.64 eV, and the next band begins 0.05 eV above that."]}, "run_times": {"this_property": ["Our DFT code, r²SCAN+rVV10 single point with density of states (22 atoms, 36 k-points, 378-point k-mesh for the density of states, spin-polarised): 4.8 min on 16 vCPUs (AMD EPYC)."]}}